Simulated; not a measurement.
{"formula": "ScRh6As4", "space_group": "P-6m2", "property": "orbital make-up of the electronic states", "method": {"name": "r²SCAN, with Löwdin's projections of the states", "program": "our DFT code", "known_error": "In our tests on 61 crystals, our DFT code and VASP agreed within 0.05 eV on a centre and 1 point on a share nine times in ten, but another choice of orbitals often changes a share by 10 to 60% of itself, and typically moves a centre by 0.1 eV, or by 0.3 for an early metal's d and 0.7 for a metal's p."}, "notes": ["Our DFT code projects the states on free atoms' orbitals, made orthogonal by Löwdin's method, and our own script averages over energy, so counts and shares are approximate.", "A shell's centre is the mean energy of the middle 80% of its filled states, over all its element's atoms, and its marks are the means around their 10% and 90% points. Its count includes its share of the bonds, so a formally empty shell has one too.", "Energies are from the Fermi level, and states are counted down to −12 eV, or −17 for Sc 3d, As 4s and As 4p. A shell may have gaps between its marks, so its centre is a mean and needn't be a level. Weight in a distant band can pull a mark far out, and the centre too.", "Densities of states are of both spins, and are converged to about 5%, except beside narrow peaks and in dips. Those at the Fermi level are averaged over about 0.1 eV, so beside a steep edge they take in its tail.", "The rest of the states lies in shells that aren't named, such as most elements' outer s, or in no orbital, as between the atoms. Most metals' empty p shells aren't projected on, so their neighbours' counts and shares take in part of that weight.", "The d shell of Sc is wide enough to take in part of the neighbours' states, so its weight in the filled states and at the Fermi level can be too high."], "values": {"filled_shells": {"Sc 3d": {"electrons_per_atom": 1.7, "centre_eV": -2.72, "lower_mark_eV": -7.2, "upper_mark_eV": -0.4}, "Rh 4d": {"electrons_per_atom": 8.3, "centre_eV": -3.02, "lower_mark_eV": -5.7, "upper_mark_eV": -1.1}, "As 4s": {"electrons_per_atom": 1.6, "centre_eV": -12.64, "lower_mark_eV": -13.5, "upper_mark_eV": -7.6}, "As 4p": {"electrons_per_atom": 3.4, "centre_eV": -5.19, "lower_mark_eV": -7.0, "upper_mark_eV": -1.9}}, "states_at_the_fermi_level_per_eV_per_atom": 0.5, "mean_states_per_eV_per_atom_in_ranges_from_the_fermi_level": {"−1.5 to 0 eV": 0.53, "−0.3 to 0 eV": 0.51, "0 to 0.3 eV": 0.53, "0 to 1.5 eV": 0.63}, "shares_at_the_fermi_level_percent": {"Rh 4d": 64, "As 4p": 18, "Sc 3d": 12, "As 4s": 2, "the rest": 4}, "states_at_the_fermi_level_per_eV_per_atom_of_its_element": {"Sc 3d": 0.65, "Rh 4d": 0.59, "As 4s": 0.023, "As 4p": 0.25}}, "structure": {"cell": {"a": 7.211, "c": 3.718}, "sites": [["Sc", "1a", 0, 0, 0], ["Rh", "3j", 0.5335, 0.4665, 0], ["Rh", "3k", 0.1936, 0.8064, 0.5], ["As", "1c", "1/3", "2/3", 0], ["As", "3k", 0.8129, 0.1871, 0.5]], "relaxed_in": "r²SCAN", "starting_structure": "a calculated one, made by putting other elements into a structure from the Materials Project or the Crystallography Open Database and relaxing it with the learned potential PET-OMat"}, "ground_state": {"method": "r²SCAN", "program": "our DFT code", "energy_above_hull_meV_per_atom": 28, "magnetic_order": "none"}, "notes_on_the_results": {"notes": ["Within 1.5 eV of the Fermi level the density of states, per eV and atom and averaged over about 0.1 eV, is highest (1.26) at +1.10 eV. It stays above half of that from +0.93 to +1.38 eV. Within 1.5 eV of the Fermi level it is lowest (0.31) at +0.55 eV."]}, "run_times": {"this_property": ["Our DFT code, r²SCAN single point with density of states (11 atoms, 360 k-points, 2,178-point k-mesh for the density of states): 35 s on 16 vCPUs (AMD EPYC)."]}}